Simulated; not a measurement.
{"formula": "Y3Sc2Sb3", "space_group": "P6_3/mcm", "property": "Mössbauer parameters", "of": {"nucleus": "121Sb"}, "method": {"name": "r²SCAN+rVV10", "program": "dft", "known_error": "In our tests its isomer shifts missed 16 measured ones by 0.5 mm/s on average, and its quadrupole couplings missed 83 measured ones of various elements, three of them Sb's, by 10% in the median."}, "notes": ["The parameters are for atoms at rest. Velocities are for the γ ray of 37.13 keV. The coupling is eQVzz, for the ground level's tabulated quadrupole moment Q of −543 mb (Stone, IAEA, INDC(NDS)-0833, 2021).", "The hyperfine field rests on the calculated magnetic order, leaves out its orbital and dipolar parts, and isn't given as a value. At Sb in Pd₂MnSb it was 15% too large (Phys. Rev. C 13, OSTI 7362589).", "The isomer shift is against InSb, from the density at the nucleus by a straight line that is fitted to the measured shifts of 16 sites. In our tests that line put InSb itself at +0.47 mm/s, and not at zero. How well it ranks similar crystals hasn't been tested.", "Spin–orbit coupling is left out, which can move the gradients at and beside Sb. In our tests it moved some heavy elements' by next to nothing, and Bi's in Bi₂Se₃ by over half.", "The gradients are those of the magnetic state, whose order, uneven filling of the orbitals or slight distortion can give a site a gradient or an asymmetry that the structure's symmetry forbids.", "Where the asymmetry is near 1, the signs and Vzz's axis say little.", "The remaining notes are on the crystal's structure and ground state.", "r²SCAN+rVV10 can give a metal moments that are too large, or that the real one lacks, and can choose the wrong order."], "values": {"sites": {"Sb": {"isomer_shift_mm_per_s": 1.66, "quadrupole_coupling_mm_per_s": 3.06, "Vzz_1e21_V_per_m2": -6.97, "asymmetry": 0.93, "Vzz_axis": "at right angles to c (towards a neighbouring Y)", "contact_hyperfine_field_T": null}}}, "structure": {"cell": {"a": 8.768, "c": 6.088}, "sites": [["Y", "6g", 0.2476, 0, 0.25], ["Sc", "4d", "1/3", "2/3", 0], ["Sb", "6g", 0.6065, 0, 0.25]], "relaxed_in": "r²SCAN+rVV10", "starting_structure": "a calculated one from the Alexandria database"}, "ground_state": {"method": "r²SCAN+rVV10", "program": "dft", "energy_above_hull_meV_per_atom": 33, "magnetic_order": "ferromagnetic"}, "notes_on_the_results": {"notes": ["At Sb the calculation gives a contact hyperfine field of −5.1 T, counted as positive along the crystal's net spin moment.", "By Löwdin's projections, Sb's valence shell holds 1.51 s and 3.91 p electrons, of which the p orbital along the axis of Vzz holds 1.32 electrons, and the two across it 1.29 each on average. These counts move charge from anions to cations, so they compare only between sites with like neighbours, and to about 0.03 electron. In our tests an imbalance of under 0.2 electron followed the gradient poorly. In a few test crystals an s electron was worth about −19 mm/s of shift, and a p electron +1."]}, "run_times": {"this_property": ["r²SCAN+rVV10 single point with electric field gradients, 2 runs (16 atoms, spin-polarised): 49 s (288 k-points) and 81 s (704 k-points) on 16 vCPUs (AMD EPYC).", "r²SCAN+rVV10 single point (16 atoms, 288 k-points, spin-polarised): 61 s on 16 vCPUs (AMD EPYC).", "Together these used 51 vCPU-minutes."]}}